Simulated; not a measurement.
{"formula": "Rh4CuAl3", "space_group": "R-3m", "property": "optical response and colour of a metal", "method": {"name": "r²SCAN", "program": "dft", "known_error": "In our tests on 21 metals, its reflectance near 633 nm missed the measured one by 4 percentage points in the median, but by 19 to 28 in copper, TiN and AuAl₂, and in an earlier test by 38 in VN."}, "notes": ["The spectrum is that of independent particles, without local fields or spin–orbit coupling. The free electrons' damping isn't calculated, but taken as 0.1 eV. The transitions between bands are smeared by 0.1 eV, and their lifetimes, which would smooth peaks and dips, are left out.", "A reflectance is a flat surface's at normal incidence, and the colour is that of its mirror reflection in daylight. They and ε are means over polarisations. The film is free-standing and has that mean ε, and the sunlight is AM1.5G. The sphere is far smaller than the wavelength, and a value for a range is a mean over photon energy. The dip is the lowest clear local minimum from 390 to 750 nm, and its place is only rough.", "The lowest plasmon is taken as the first energy at which ε₁ rises through zero with an ε₂ under 2, or under 5 if that zero is sharp. The strongest peak of energy loss can lie far higher. Over 8 eV ε₁ often grazes zero, so the plasmon can be many eV wide, and another zero could have counted. Its energy hasn't been tested against measurement."], "structure": {"cell": {"a": 4.191, "c": 20.577}, "sites": [["Rh", "6c", 0, 0, 0.1265], ["Rh", "6c", 0, 0, 0.377], ["Cu", "3a", 0, 0, 0], ["Al", "3b", 0, 0, 0.5], ["Al", "6c", 0, 0, 0.2526]], "relaxed_in": "r²SCAN", "starting_structure": "a guess, made by putting other elements into another crystal's structure, and relaxing or resizing it with learned potentials"}, "values": {"unscreened_plasma_energy_of_free_electrons_eV": 5.01, "least_unscreened_plasma_energy_over_polarisations_eV": 4.56, "polarisation_of_plasmon_and_onset": "across c", "lowest_plasmon_eV": 20.02, "interband_onset_eV": null, "reflectance_percent": {"450 nm": 50, "550 nm": 47, "633 nm": 54, "650 nm": 55}, "permittivity_at_633_nm": {"ε1": -2.5, "ε2": 17}, "dip_in_reflectance": {"wavelength_nm": 540, "reflectance_percent": 47}, "interband_ε2": {"0.5 eV": 27, "0.75 eV": 24, "1 eV": 24, "1.25 eV": 25, "1.5 eV": 22, "2 eV": 16, "3 eV": 14, "5 eV": 4.5}, "plasmonic_quality_−ε1/ε2_at_633_nm": 0.14, "colour_CIELAB": {"L*": 75, "a*": 5, "b*": -1, "C*": 5}, "sunlight_absorbed_by_an_opaque_piece_percent": 43, "daylight_through_a_10_nm_film_percent": 29, "width_of_hyperbolic_range_eV": 0.0, "absorption_of_a_small_sphere_in_water_um2_per_um3": {"400 to 700 nm": 16, "700 to 1350 nm": 6.1}, "mean_interband_ε2_from_800_to_2500_nm": 24}, "ground_state": {"method": "r²SCAN", "program": "dft", "energy_above_hull_meV_per_atom": 0, "magnetic_order": "none"}, "notes_on_the_results": {"notes": ["The free electrons' plasma energy is 5.01 eV (5.2 across c and 4.6 along c). The plasmon is given for light polarised across c, where the crystal conducts best. That polarisation's ε₁ first rises through zero at 2.20 eV, but with an ε₂ of 13 that is too damped to count as a plasmon. The lowest zero that is sharp, or has little loss, is the plasmon at 20.02 eV.", "Up to 8 eV, the mean ε₂ of the transitions between bands has a local peak of 8.6 at 6.5 eV. For light polarised across c, the ε₂ of the transitions between bands is already over 1 at 0.3 eV, the lowest energy that is looked at, so no onset is given. A clear window, in which it stays under 1 just above the plasmon, is looked for only where the plasmon lies under 5 eV.", "Between 0.5 and 5 eV, a small sphere of it in water absorbs with its most prominent peak at 4.83 eV, where its cross-section for each volume is 71 μm² per μm³ and ε is −0.16 + 4.9i. The sphere's plasmon needs ε₁ near −3.5 and a small ε₂.", "From 2.44 eV to 2.73 eV, ε₁ is negative for one polarisation and positive for another, and that is the widest of several such stretches. But to count as hyperbolic it has to be larger in size than ε₂ in both, and no such range is 0.05 eV wide. Within that stretch it comes nearest at 2.62 eV, where ε is 0.82 + 16i across c and −0.86 + 16i along c."]}, "run_times": {"this_property": ["r²SCAN single point with independent-particle optics (8 atoms, 784 k-points, 103 bands, k·p interpolation between the k-points): 79 s on 4 vCPUs (AMD EPYC)."]}}